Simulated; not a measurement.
{"formula": "SrPt2Al2", "space_group": "P4/nmm", "property": "optical response and colour of a metal", "method": {"name": "r²SCAN", "program": "dft", "known_error": "In our tests on 21 metals, its reflectance near 633 nm missed the measured one by 4 percentage points in the median, but by 19 to 28 in copper, TiN and AuAl₂, and in an earlier test by 38 in VN."}, "notes": ["The spectrum is that of independent particles, without local fields or spin–orbit coupling. The free electrons' damping isn't calculated, but taken as 0.1 eV. The transitions between bands are smeared by 0.1 eV, and their lifetimes, which would smooth peaks and dips, are left out.", "A reflectance is a flat surface's at normal incidence, and the colour is that of its mirror reflection in daylight. They and ε are means over polarisations. The film is free-standing and has that mean ε, and the sunlight is AM1.5G. The sphere is far smaller than the wavelength, and a value for a range is a mean over photon energy.", "The lowest plasmon is taken as the first energy at which ε₁ rises through zero with an ε₂ under 2, or under 5 if that zero is sharp. The strongest peak of energy loss can lie far higher. Over 8 eV ε₁ often grazes zero, so the plasmon can be many eV wide, and another zero could have counted. Its energy hasn't been tested against measurement."], "caution": "The crystal's structure or ground state is in some doubt; see the notes after the results.", "structure": {"origin_choice": 2, "cell": {"a": 4.419, "c": 10.112}, "sites": [["Sr", "2c", 0.25, 0.25, 0.2439], ["Pt", "2a", 0.75, 0.25, 0], ["Pt", "2c", 0.25, 0.25, 0.6286], ["Al", "2b", 0.75, 0.25, 0.5], ["Al", "2c", 0.25, 0.25, 0.8805]], "relaxed_in": "r²SCAN", "starting_structure": "a calculated one from the Alexandria database"}, "values": {"unscreened_plasma_energy_of_free_electrons_eV": 4.93, "least_unscreened_plasma_energy_over_polarisations_eV": 3.54, "polarisation_of_plasmon_and_onset": "across c", "lowest_plasmon_eV": 12.06, "interband_onset_eV": null, "reflectance_percent": {"450 nm": 59, "550 nm": 66, "633 nm": 69, "650 nm": 69}, "permittivity_at_633_nm": {"ε1": -12, "ε2": 15}, "interband_ε2": {"0.5 eV": 90, "0.75 eV": 58, "1 eV": 32, "1.25 eV": 27, "1.5 eV": 19, "2 eV": 13, "3 eV": 5.5, "5 eV": 4.7}, "plasmonic_quality_−ε1/ε2_at_633_nm": 0.84, "colour_CIELAB": {"L*": 85, "a*": -2, "b*": 8, "C*": 8}, "sunlight_absorbed_by_an_opaque_piece_percent": 31, "daylight_through_a_10_nm_film_percent": 34, "width_of_hyperbolic_range_eV": 0.0, "absorption_of_a_small_sphere_in_water_um2_per_um3": {"400 to 700 nm": 31, "700 to 1350 nm": 4.7}, "mean_interband_ε2_from_800_to_2500_nm": 42}, "ground_state": {"method": "r²SCAN", "program": "dft", "energy_above_hull_meV_per_atom": 11, "magnetic_order": "none"}, "notes_on_the_results": {"notes": ["The free electrons' plasma energy is 4.93 eV (5.5 across c and 3.5 along c). The plasmon is given for light polarised across c, where the crystal conducts best. That polarisation's ε₁ first rises through zero at 4.89 eV, but with an ε₂ of 3.9 that is too damped to count as a plasmon. With such a loss a zero counts only if its width is under a fifth of its energy, and this one's width is 4.00 eV. The lowest zero that is sharp, or has little loss, is the plasmon at 12.06 eV.", "Up to 8 eV, the mean ε₂ of the transitions between bands has local peaks of 7.0 at 3.5 eV and 5.1 at 5.5 eV. For light polarised across c, the ε₂ of the transitions between bands is already over 1 at 0.3 eV, the lowest energy that is looked at, so no onset is given. A clear window, in which it stays under 1 just above the plasmon, is looked for only where the plasmon lies under 5 eV.", "At 633 nm, depending on the polarisation, it reflects 66% across c and 75% along c, a contrast of 8 points by the unrounded values.", "Between 0.5 and 5 eV, a small sphere of it in water absorbs with its most prominent peak at 2.88 eV, where its cross-section for each volume is 64 μm² per μm³ and ε is −3.7 + 3.4i for the polarisation that absorbs most. The sphere's plasmon needs ε₁ near −3.5 and a small ε₂.", "From 4.14 eV to 4.89 eV, ε₁ is negative for one polarisation and positive for another, and that is the widest of several such stretches. But to count as hyperbolic it has to be larger in size than ε₂ in both, and no such range is 0.05 eV wide. Within that stretch it comes nearest at 4.48 eV, where ε is −1.2 + 3.9i across c and 1.3 + 4.2i along c.", "The remaining notes are on the crystal's structure and ground state.", "The crystal lies 11 meV per atom above another structure of this formula, one from OQMD in space group I4/mmm."]}, "run_times": {"this_property": ["r²SCAN single point with independent-particle optics (10 atoms, 294 k-points, 147-point k-mesh for the optics, 144 bands, k·p interpolation between the k-points): 73 s on 4 vCPUs (AMD EPYC)."]}}